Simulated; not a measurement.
{"film": "Ir", "face": "Ir(211)", "precursor": "Ir(CH2CHCH2)3", "co_reactants": ["NH3"], "about": "A calculated cycle of thermal atomic layer deposition (ALD), in growth on one face of the film itself, so it says nothing of nucleation on another material. Its values are calculated, and use a measurement only where they say so. The precursor and the process may never have been tried, and volatility wasn't calculated. * marks an adsorbed species, (g) a gas and (s) a solid. Formulas show which atoms are joined, and no multiple bonds.", "caveat": "In rev-vdW-DF2's tests of this slab with Cl, CO and an adatom, a finer k-mesh than the energies' moved an energy of adsorption by up to 0.008 eV (0.4%), a wider cell (where the site was the same) by 0.009 eV (0.5%), and more held layers by 0.02 eV (1.2%), where the percentages are of those energies' mean size.", "series": ["Thermal ALD on Ir(211) with NH3, in which the metal's precursor changes", "Thermal ALD on Ir(211) from Ir(CH2CHCH2)3, in which the co-reactant changes", "Thermal ALD from Ir(CH2CHCH2)3 and NH3, in which the film or its face changes"], "conditions": "Ir(CH2CHCH2)3 at 10 Pa for 2 s, then NH3 at 100 Pa for 10 s, each followed by 5 s in vacuum.", "method": {"slab": "The slab was cut from the crystal at rev-vdW-DF2's lattice (a = 3.859 Å), and is 8.5 Å thick, with its lowest 50% of atoms held. It has (111) terraces three atoms wide, between (100) steps.", "dft": "Plane-wave PAW DFT in our DFT code. Each adsorbed fragment and each step was calculated alone on a slab about 11 to 14 Å wide. Learned potentials proposed poses and paths, and rev-vdW-DF2 gave the structures and the adsorbates' harmonic vibrations. r²SCAN+rVV10, optB88-vdW and RPBE are single points on those. optB88-vdW is close kin to rev-vdW-DF2, so their agreement shows little. RPBE has no dispersion, and can leave a molecule unbound on those structures, which acts as a false barrier to its landing, so its kinetics means little for bulky precursors.", "network": "The steps were listed by rule: the loss of each ligand, the scissions of small fragments, chosen transfers of H and of ligands, and the ways to volatile products. A step outside that list may be faster. A metal complex or silane that any of our cycles doses is taken only in the pose in which it lands, even where a step makes it on the face. Some have a form that is lower by 0.2 to about 2 eV, so such a step can be far too slow. A larger ligand breaks down only by the one or two routes that a rough search with the learned potential PET-MAD found easiest, and takes H in one order. That choice matters: for one Ru precursor, adding other cycles' carbon fragments cut the growth 7 to 600 times, and the precursor's own deposition thousands of times.", "rates": "Harmonic transition-state theory, on the adsorbates' own modes less a saddle's lowest, with those under 50 cm⁻¹ raised to that, and ideal gases with their full entropy. There's no tunnelling, and equivalent paths count once. Diffusion and a molecule's landing in its adsorbed state are assumed to have no barrier. An atom joins or leaves a solid, with no barrier, as a bare adatom. On a flat face a lone one usually lies well above the solid, so the last ligand may leave more easily at a real step or island. A metal atom can also do so with one of the face's O, as at a kink, and in a further run with one halogen. Either can give etching, which may or may not be real. Where DFT's layers of a compound film's own elements, or of Al or Zn, gather into islands, atoms also pass straight between those and the solids, which can speed etching as well as growth, though a step's values are a lone adatom's. Other atoms first have to leave theirs.", "simulation": "Our own mean-field rate equations, with 15 sites a nm² and nothing fitted to measurements, ran from the clean face for up to 100 cycles. Residues can go on building up for thousands, so even a growth that isn't marked as still changing may later fall, or stop. By-products never return, one with a metal, Si or B but no C or H leaves no faster than its vapour pressure in that functional allows (where it isn't also a reactant, and the calculated solids and 100 Pa of O2 can make it up; RPBE's is often many powers of ten above the others', and can give false etching), and the face keeps its structure. In a cycle, residues stay on top and block the face, and a solid that their chemical potentials favour is only noted. The precursor was also run by itself, on the steps that all its cycles on this face share, and once more with its metal's carbides, nitrides, oxides and phosphides free to grow and one atomic layer of the film within reach. Any carbon of its own can also become graphite, with no barrier, in a third such run, and in no other. In those three its own O, and its N except on a nitride, are crowded as its other fragments are. No other solid has a surface of its own, so the model can miss the growth of an oxide that ends a real window. The cycles ended sooner only where they repeated exactly, or were very slow to integrate. Any others are marked as still changing if their deposit varied by over 5% plus 0.005 atoms a nm² in the last 30, unless they swing. A swing's mean can depend on the time steps. Bare foreign adatoms that are under 1e-20 a site name no solid, unless the face also holds islands of them, or bare carbon chains.", "crowding": "A fragment's binding weakens as in DFT's layers of it, or of one with the same two or more atoms other than H, and steeply beyond the densest, which a small cell can make too sharp for a large ligand. Any other, and NH3, is raised by the layer's spreading pressure times its van der Waals footprint, and if it's volatile by at most its binding. Any attraction in DFT's layers is left out, unless single atoms gather into islands. A gas with a calculated vapour pressure counts as volatile above 1e-4 Pa, a sharp switch that can itself start or stop the growth. Only this cycle's own layers lend their curves, so another cycle on this face may crowd the same fragment differently. A molecule that may lie on top of the layer takes almost no room, so one that evaporates slowly can pile up past a layer. A metal complex's saddle is raised as its reactants are, and any other by the mean of its two sides. There are no hydrogen bonds between unlike species, so NH3 and H2O are hindered too much. In 5678 of our rev-vdW-DF2 calculations of a fragment or a saddle in a layer of another, made after this rule was chosen, the mean rise was 0.52 eV, and 0.80 eV by this rule, whose mean error was 0.50 eV (77% of the rises' mean size). 40% of those layers were of O, CO, Cl or F, and 75% on pure metals. A full layer can jam, since a step's products need their whole size in it, which can give a false lack of growth. Growth can be very sensitive to those sizes: making one residue 7% smaller cut one cycle's a hundredfold, and giving fragments that differ only in H their own sizes, in place of one, moved some onsets by over 200 K, in several functionals alike. The model also assumes that H crowds only H, that bare metal atoms crowd only each other, that a co-reactant's own O, N, halogen, Si, B, Al or Zn species crowd only each other (but for O beside a halide or oxide precursor), and that all the rest crowd each other. In DFT's layers those groups do crowd each other. The assumption stands in for a real layer's defects and for reactions on top of it, so the groups' amounts can add up to more than a real face holds. One further run has a single group. Where a layer was calculated in two cells, and its lone fragment binds more strongly in the wider one than in the narrower, that gain is left out, as is any smaller repulsion."}, "checks_against_measurements": ["This model missed our pass mark against published processes (70% of each outcome right, and temperatures within 50 K, better than guessing their median and 75% in order). So did an earlier version, whose cases guided its changes. It ran at its own doses, on flat faces, and is fitted to no case, but wasn't built blind to any. Growth counted, self-limited or not, at any temperature that the paper tried, unless one foreign solid stayed favoured. The figures are rev-vdW-DF2's. Its new cases are too few for a pass. Of 6 processes that grew the metal, it grew it in 3, but all of those are just old cases with one more dose. In 6 that grew an oxide or a nitride, it grew no metal, but nothing else either. For 7 precursors, its temperatures of decomposition were a mean 219 K from the published ones (42% of the absolute temperature; +162 K with its sign), or 120 K (23%; +40 K) if their carbon can become graphite, against 85 K for guessing their median. Many of the published ones are only upper bounds, and one is disputed. On the old cases, which are no test of the changes, it grew the metal in 19 of the 24 that did (RPBE in 4, and rev-vdW-DF2 in 2 if every adsorbate crowds every other), and wrongly in 3 of the 11 that didn't. It was off by 78 K (16%; +58 K) in 18 lowest reported temperatures of growth, against 47 K for guessing, and by 267 K (50%; +255 K) in 8 of decomposition, or 126 K (24%; +37 K) with graphite, against 86 K. Temperatures outside 50 to 650 °C count as those ends, and without graphite 9 of the 15 precursors didn't decompose below 650 °C. Most of the processes that grew the metal burn the ligands of Ru, Rh or Ir, and none confirms the model's growth from a chloride, or of a silicide or an aluminide.", "Against the tabulated enthalpies of 26 whole reactions of 12 precursors (halides, carbonyls and RuO₄), for each molecule of precursor, the mean absolute error was 1.57 eV (47% of the mean size) in rev-vdW-DF2, 1.59 (47%) in r²SCAN+rVV10, 1.94 (57%) in optB88-vdW and 1.76 (52%) in RPBE. Every one was too far uphill in every method, so the methods' spread doesn't show this error. VASP repeated three of them in all but RPBE, and was a further 0.05 to 0.36 eV uphill (2% to 13% of the error). In rev-vdW-DF2, 93 differences between them of over 0.3 eV (5.1 on average) were 15% off, and 95% had the right sign. So rev-vdW-DF2 missed our pass mark (0.5 eV and 15%). For 3 that burn two precursors' ligands, the mean absolute error was 5.53 eV (8.9% of the mean size) in rev-vdW-DF2, 4.46 (7.1%) in r²SCAN+rVV10, 5.67 (9.1%) in optB88-vdW and 4.88 (7.8%) in RPBE. So rev-vdW-DF2 missed our pass mark (the same).", "Against 15 barriers of small molecules on Ru, Rh, Ir and NiAl, derived from measurements (three are those of functionals that match molecular beams, one of them RPBE), the mean absolute error was 0.41 eV (46% of the mean size) in rev-vdW-DF2, 0.50 (55%) in r²SCAN+rVV10, 0.35 (39%) in optB88-vdW and 0.16 (18%) in RPBE. On average rev-vdW-DF2 put the 7 from the gas 0.56 eV (77%) too low, the 5 splittings on the surface 0.29 eV (31%) too low and the 3 recombinations 0.28 eV (22%) too high. In rev-vdW-DF2, 29 differences between them of over 0.2 eV (0.87 on average) were 58% off, and 86% had the right sign. So rev-vdW-DF2 missed our pass mark (0.2 eV and 25%, with differences under 50% off and 85% right in sign). RPBE met it. Trends between faces are barely tested. No measured case had a halogen, a precursor or a large ligand, or was on Mo or a silicide.", "Against 9 binding energies of H, O and small molecules on Ru, Rh and Ir, derived from measurements, the mean absolute error was 0.33 eV (29% of the mean size) in rev-vdW-DF2, 0.49 (43%) in r²SCAN+rVV10, 0.33 (29%) in optB88-vdW and 0.29 (25%) in RPBE. In rev-vdW-DF2, all of them were too strong. RPBE's error is mostly that of NH₃ and two alkanes, which it binds too weakly or not at all. In rev-vdW-DF2, 7 differences between them of over 0.2 eV (0.61 on average) were 25% off, and 100% had the right sign. So rev-vdW-DF2 missed our pass mark (0.2 eV and 25%, with differences under 50% off and 85% right in sign). Trends between faces are barely tested. No measured case had a halogen, a precursor or a large ligand, or was on Mo or a compound."], "this_network": {"fragments": 50, "steps": {"with a saddle": 76, "with an estimated top": 2}, "layers": 12}, "how_steps_are_given": "Each functional's list is the reaction energy and the barrier (electronic, in eV), and log10 of the rate constant per second at 200, 300 and 400 °C. All are for the bare face, and count from reactants that lie apart, so crowding changes them. A rate is the constant times each reactant's coverage, and a landing's is for one site at its dose's pressure. The bonds and the prefactor are rev-vdW-DF2's, and the prefactor goes with the electronic barrier at 300 °C. The lists of fastest steps rank only scissions, chosen transfers and desorption, and not additions or most other reverse steps, which may be faster.", "cycle": {"simulation": "rev-vdW-DF2's at 300 °C", "outcome": "self-limited growth", "its last cycle's balance for each Ir atom, to two figures, without traces but with side reactions, which an endless supply of gas can make huge": "Ir(CH2CHCH2)3(g) + 690 NH3(g) → Ir(s) + 0.94 CH3CHCH2(g) + 1.6 CH2CCH2(g) + 0.28 C2H2(g) + 0.82 HCN(g) + 1000 H2(g) + 340 N2(g)", "doubt": "For its gases to leave at 300 °C, the model's crowding has to weaken their binding: C2H2's by at least 1.3 eV. On a real face they may stay, or react in another way.", "route": "One closed route along that cycle's net flows, for one unit of Ir. Others run beside it, so its net reaction needn't be the balance. On balance this route takes up no NH3.", "net": {"reaction": "Ir(CH2CHCH2)3(g) → Ir(s) + 3 CH2CCH2(g) + 3/2 H2(g)", "electronic energy, and free energy at 200, 300 and 400 °C with each gas at 1 bar, in eV": {"rev-vdW-DF2": [3.36, 0.15, -0.41, -0.97], "r²SCAN+rVV10": [3.78, 0.56, 0.01, -0.55], "optB88-vdW": [3.25, 0.03, -0.53, -1.08], "RPBE": [2.78, -0.44, -1.0, -1.55]}, "agreement": "The functionals disagree on the sign at 300 °C, where they differ by up to 1.01 eV, or 207% of its mean size.", "by_other_methods": {"about": "Enthalpy at 298 K, partly from measurement. The gases and the solid's free atoms are in each method, in Gaussians, with rev-vdW-DF2's vibrations. The atoms condense by their elements' measured enthalpies of sublimation (CRC Handbook, 2000), and a compound forms from its elements in rev-vdW-DF2. It has no spin–orbit coupling, whose lowering of a heavy atom would put deposition further downhill. No rate or simulation uses it. Against the tabulated enthalpies of 12 reductions of gaseous halides and oxides by H₂, the mean absolute error was 0.46 eV (20% of the mean size) in ωB97M-V, 0.55 (23%) in ωB97M(2) and 0.35 (15%) in CCSD(T). So ωB97M-V missed our pass mark (0.5 eV and 15%). On the 26 reactions by which the slabs' methods were checked, the mean absolute error was 0.72 eV (21% of the mean size) in ωB97M-V, 0.85 (25%) in ωB97M(2) and 0.32 (9.4%) in CCSD(T). On the 3 that burn ligands, the mean absolute error was 1.68 eV (2.7% of the mean size) in ωB97M-V, 1.68 (2.7%) in ωB97M(2) and 0.32 (2.1%) in CCSD(T) (on the 1 that gave a value). No scored case had Rh or Ir.", "enthalpy_at_25_°C_eV": {"CCSD(T)": 3.56, "ωB97M-V": 3.21, "ωB97M(2)": 4.23}}}, "doses": [{"dose": "Ir(CH2CHCH2)3", "sum": "Ir(CH2CHCH2)3(g) → Ir(s) + 3 CH2CCH2(g) + 3/2 H2(g)", "steps": [{"step": "Ir(CH2CHCH2)3(g) → Ir(CH2CHCH2)3*", "rev-vdW-DF2": [-5.52, 0.0, 3.7, 3.6, 3.6], "r²SCAN+rVV10": [-6.32, 0.0, 3.7, 3.6, 3.6], "optB88-vdW": [-5.32, 0.0, 3.7, 3.6, 3.6], "RPBE": [-2.86, 0.0, 3.7, 3.6, 3.6]}, {"step": "Ir(CH2CHCH2)3* → Ir(CH2CHCH2)2* + CH2CHCH2*", "rev-vdW-DF2": [-1.44, 0.21, 11.0, 11.4, 11.6], "r²SCAN+rVV10": [-1.48, 0.23, 10.7, 11.1, 11.4], "optB88-vdW": [-1.48, 0.19, 11.1, 11.5, 11.7], "RPBE": [-1.72, 0.16, 11.5, 11.8, 12.0], "bonds_at_the_saddle": "Ir–C 2.38 Å", "log10_prefactor": 13.2}, {"step": "Ir(CH2CHCH2)2* → Ir(CH2CHCH2)* + CH2CHCH2*", "rev-vdW-DF2": [-0.7, 0.25, 10.3, 10.7, 11.0], "r²SCAN+rVV10": [-0.77, 0.17, 11.1, 11.4, 11.6], "optB88-vdW": [-0.69, 0.31, 9.7, 10.2, 10.6], "RPBE": [-0.97, 0.27, 10.0, 10.5, 10.9], "bonds_at_the_saddle": "Ir–C 2.45 Å", "log10_prefactor": 12.9}, {"step": "Ir(CH2CHCH2)* → Ir(CH2CHCH)* + H*", "rev-vdW-DF2": [-0.33, 0.49, 9.0, 9.7, 10.2], "r²SCAN+rVV10": [-0.41, 0.44, 9.6, 10.2, 10.6], "optB88-vdW": [-0.26, 0.56, 8.4, 9.2, 9.7], "RPBE": [-0.16, 0.68, 7.1, 8.1, 8.8], "bonds_at_the_saddle": "C–H 1.59 Å", "log10_prefactor": 14.1}, {"step": "Ir(CH2CHCH)* → Ir* + CH2CHCH*", "rev-vdW-DF2": [0.03, 0.76, 4.9, 6.3, 7.3], "r²SCAN+rVV10": [0.01, 0.81, 4.4, 5.9, 6.9], "optB88-vdW": [0.03, 0.74, 5.1, 6.5, 7.5], "RPBE": [0.09, 0.78, 4.7, 6.1, 7.2], "bonds_at_the_saddle": "Ir–C 2.82 Å", "log10_prefactor": 13.0}, {"step": "Ir* → Ir(s)", "reaction_energy_eV": {"rev-vdW-DF2": -0.52, "r²SCAN+rVV10": -0.51, "optB88-vdW": -0.49, "RPBE": -0.47}}, {"step": "CH2CHCH2* → CH2CCH2* + H*", "times": "3", "rev-vdW-DF2": [0.14, 0.71, 6.2, 7.2, 8.0], "r²SCAN+rVV10": [0.11, 0.71, 6.1, 7.2, 8.0], "optB88-vdW": [0.2, 0.79, 5.3, 6.6, 7.4], "RPBE": [0.24, 0.81, 5.1, 6.3, 7.3], "bonds_at_the_saddle": "C–H 1.50 Å", "log10_prefactor": 13.5}, {"step": "CH2CHCH* + H* → CH2CHCH2*", "rev-vdW-DF2": [0.09, 0.66, 5.9, 7.2, 8.1], "r²SCAN+rVV10": [0.15, 0.69, 5.6, 6.9, 7.8], "optB88-vdW": [0.02, 0.67, 5.7, 7.0, 7.9], "RPBE": [-0.06, 0.66, 5.9, 7.2, 8.0], "bonds_at_the_saddle": "C–H 1.49 Å", "log10_prefactor": 13.0}, {"step": "CH2CCH2* → CH2CCH2(g)", "times": "3", "rev-vdW-DF2": [3.01, 3.01, -13.2, -7.8, -4.0], "r²SCAN+rVV10": [3.35, 3.35, -16.8, -10.8, -6.5], "optB88-vdW": [2.9, 2.9, -12.0, -6.8, -3.1], "RPBE": [2.08, 2.08, -3.3, 0.4, 2.9], "log10_prefactor": 18.7}, {"step": "2 H* → H2*, with no saddle by assumption", "times": "3/2", "note": "Many starts of H2* fell apart as they relaxed on the learned potential PET-MAD, so the simulation lets it split and rejoin with no saddle, beside any path that has one. DFT didn't test that.", "reaction_energy_eV": {"rev-vdW-DF2": 1.48, "r²SCAN+rVV10": 1.76, "optB88-vdW": 1.35, "RPBE": 1.31}}, {"step": "H2* → H2(g)", "times": "3/2", "rev-vdW-DF2": [0.06, 0.06, 11.6, 11.6, 11.5], "r²SCAN+rVV10": [0.07, 0.07, 11.5, 11.5, 11.4], "optB88-vdW": [0.07, 0.07, 11.4, 11.4, 11.4], "RPBE": [-0.02, 0.0, 12.4, 12.2, 12.1], "log10_prefactor": 12.1}]}]}, "competing_reactions": {"fastest_steps_of_each_reactant_and_ligand": {"Ir(CH2CHCH2)3*": [{"step": "Ir(CH2CHCH2)3* → Ir(CH2CHCH2)2(CH2CHCH)* + H*", "rev-vdW-DF2": [-0.81, 0.16, 12.4, 12.6, 12.7], "r²SCAN+rVV10": [-0.82, 0.17, 12.3, 12.5, 12.6], "optB88-vdW": [-0.76, 0.18, 12.2, 12.4, 12.6], "RPBE": [-0.63, 0.16, 12.4, 12.5, 12.7], "bonds_at_the_saddle": "C–H 1.54 Å", "log10_prefactor": 14.0}, {"step": "Ir(CH2CHCH2)3* → Ir(CH2CHCH2)2* + CH2CHCH2*", "values": "as above"}, {"step": "Ir(CH2CHCH2)3* → Ir(CH2CHCH2)2(CH2CCH2)* + H*", "rev-vdW-DF2": [-0.86, 1.22, 1.6, 3.5, 4.9], "r²SCAN+rVV10": [-0.85, 1.19, 1.9, 3.8, 5.1], "optB88-vdW": [-0.81, 1.36, 0.1, 2.3, 3.9], "RPBE": [-0.82, 1.47, -1.1, 1.4, 3.1], "bonds_at_the_saddle": "C–H 1.54 Å", "log10_prefactor": 14.3}, {"step": "Ir(CH2CHCH2)3* → Ir(CH2CHCH2)3(g)", "rev-vdW-DF2": [5.52, 5.52, -39.9, -29.6, -22.4], "r²SCAN+rVV10": [6.32, 6.32, -48.4, -36.6, -28.4], "optB88-vdW": [5.32, 5.32, -37.8, -27.9, -20.9], "RPBE": [2.86, 2.86, -11.6, -6.2, -2.5], "log10_prefactor": 18.9}], "NH3*": [{"step": "NH3* → NH2* + H*", "rev-vdW-DF2": [-0.61, 0.92, 4.3, 5.8, 6.8], "r²SCAN+rVV10": [-0.71, 0.9, 4.5, 5.9, 6.9], "optB88-vdW": [-0.57, 0.96, 3.8, 5.3, 6.4], "RPBE": [-0.53, 0.99, 3.5, 5.1, 6.2], "bonds_at_the_saddle": "N–H 1.37 Å", "log10_prefactor": 13.8}, {"step": "NH3* + NH* → 2 NH2*", "rev-vdW-DF2": [-0.72, 0.8, 4.1, 5.4, 6.2], "r²SCAN+rVV10": [-0.78, 0.85, 3.6, 4.9, 5.9], "optB88-vdW": [-0.71, 0.8, 4.1, 5.3, 6.2], "RPBE": [-0.67, 0.92, 2.8, 4.3, 5.4], "bonds_at_the_saddle": "N–H 1.24 Å, H–N 1.38 Å", "log10_prefactor": 12.4}, {"step": "NH3* → NH3(g)", "rev-vdW-DF2": [1.46, 1.46, 1.0, 3.4, 5.1], "r²SCAN+rVV10": [1.63, 1.63, -0.8, 2.0, 3.9], "optB88-vdW": [1.43, 1.43, 1.3, 3.7, 5.4], "RPBE": [0.95, 0.95, 6.4, 7.9, 9.0], "log10_prefactor": 16.3}], "CH2CHCH2*": [{"step": "CH2CHCH2* → CH2CHCH* + H*", "rev-vdW-DF2": [-0.09, 0.57, 7.5, 8.4, 8.9], "r²SCAN+rVV10": [-0.15, 0.55, 7.8, 8.5, 9.1], "optB88-vdW": [-0.02, 0.65, 6.7, 7.6, 8.3], "RPBE": [0.06, 0.72, 5.9, 7.0, 7.8], "bonds_at_the_saddle": "C–H 1.49 Å", "log10_prefactor": 13.3}, {"step": "CH2CHCH2* → CH2CCH2* + H*", "values": "as above"}]}, "the_precursor_alone": {"about": "One dose and purge of the precursor on the clean face at 400 °C, in rev-vdW-DF2's simulation.", "gases_given_off_less_taken_up_per_nm2": {"C2H2(g)": 240, "H2(g)": 190, "Ir(CH2CHCH2)3(g)": -67, "CH2CCH2(g)": 33, "CH3CHCH2(g)": 1.0}, "left_on_each_nm2": {"C2*": 5.6}, "one_of_its_routes": "Ir(CH2CHCH2)3(g) → Ir(s) + CH2CCH2(g) + 3 C2H2(g) + 5/2 H2(g)", "steps": [{"step": "Ir(CH2CHCH2)3(g) → Ir(CH2CHCH2)3*", "values": "as above"}, {"step": "Ir(CH2CHCH2)3* → Ir(CH2CHCH2)2(CH2CHCH)* + H*", "values": "as above"}, {"step": "Ir(CH2CHCH2)2(CH2CHCH)* → Ir(CH2CHCH2)2* + CH2CHCH*", "rev-vdW-DF2": [-0.72, 0.2, 11.0, 11.4, 11.7], "r²SCAN+rVV10": [-0.81, 0.2, 11.0, 11.4, 11.7], "optB88-vdW": [-0.75, 0.18, 11.2, 11.6, 11.8], "RPBE": [-1.04, 0.14, 11.6, 11.9, 12.1], "bonds_at_the_saddle": "Ir–C 2.62 Å", "log10_prefactor": 13.2}, {"step": "Ir(CH2CHCH2)2* → Ir(CH2CHCH2)* + CH2CHCH2*", "values": "as above"}, {"step": "Ir(CH2CHCH2)* → Ir(CH2CHCH)* + H*", "values": "as above"}, {"step": "Ir(CH2CHCH)* → Ir* + CH2CHCH*", "values": "as above"}, {"step": "CH2CHCH2* → CH2CCH2* + H*", "values": "as above"}, {"step": "CH2CHCH* → CH2CHC* + H*", "times": "2", "rev-vdW-DF2": [-0.29, 0.87, 5.2, 6.6, 7.6], "r²SCAN+rVV10": [-0.41, 0.84, 5.5, 6.8, 7.8], "optB88-vdW": [-0.14, 0.98, 4.0, 5.6, 6.8], "RPBE": [-0.08, 0.97, 4.1, 5.7, 6.8], "bonds_at_the_saddle": "C–H 1.45 Å", "log10_prefactor": 14.2}, {"step": "CH2CCH2* → CH2CCH2(g)", "values": "as above"}, {"step": "CH2CHC* → CHCHC* + H*", "rev-vdW-DF2": [-0.61, 0.2, 11.9, 12.1, 12.3], "r²SCAN+rVV10": [-0.76, 0.12, 12.8, 12.9, 12.9], "optB88-vdW": [-0.56, 0.27, 11.2, 11.6, 11.8], "RPBE": [-0.57, 0.24, 11.5, 11.8, 12.0], "bonds_at_the_saddle": "C–H 1.44 Å", "log10_prefactor": 13.9}, {"step": "CH2CHC* → CH2CC* + H*", "rev-vdW-DF2": [-0.38, 0.42, 9.7, 10.3, 10.8], "r²SCAN+rVV10": [-0.5, 0.38, 10.2, 10.7, 11.1], "optB88-vdW": [-0.31, 0.49, 9.0, 9.8, 10.3], "RPBE": [-0.38, 0.43, 9.7, 10.3, 10.7], "bonds_at_the_saddle": "C–H 1.50 Å", "log10_prefactor": 14.1}, {"step": "CHCHC* → CHC* + CH*", "rev-vdW-DF2": [-0.16, 1.4, -1.1, 1.4, 3.2], "r²SCAN+rVV10": [-0.22, 1.37, -0.8, 1.6, 3.4], "optB88-vdW": [-0.1, 1.43, -1.5, 1.1, 2.9], "RPBE": [-0.15, 1.45, -1.6, 1.0, 2.8], "bonds_at_the_saddle": "C–C 2.07 Å", "log10_prefactor": 13.7}, {"step": "CH2CC* → CHCC* + H*", "rev-vdW-DF2": [0.33, 1.15, 2.6, 4.5, 5.9], "r²SCAN+rVV10": [0.26, 1.12, 2.9, 4.8, 6.1], "optB88-vdW": [0.41, 1.24, 1.6, 3.7, 5.2], "RPBE": [0.39, 1.21, 1.9, 4.0, 5.4], "bonds_at_the_saddle": "C–H 1.47 Å", "log10_prefactor": 14.6}, {"step": "CHCC* → CHC* + C*", "rev-vdW-DF2": [-0.69, 1.08, 1.4, 3.4, 4.8], "r²SCAN+rVV10": [-0.83, 1.05, 1.8, 3.7, 5.0], "optB88-vdW": [-0.66, 1.13, 0.9, 3.0, 4.4], "RPBE": [-0.62, 1.25, -0.3, 1.9, 3.5], "bonds_at_the_saddle": "C–C 2.10 Å", "log10_prefactor": 12.9}, {"step": "CH* + C* → CHC*", "rev-vdW-DF2": [-0.23, 1.12, 1.4, 3.5, 4.9], "r²SCAN+rVV10": [-0.16, 1.18, 0.8, 3.0, 4.5], "optB88-vdW": [-0.19, 1.12, 1.4, 3.4, 4.9], "RPBE": [-0.15, 1.17, 0.9, 3.0, 4.5], "bonds_at_the_saddle": "C–C 2.28 Å", "log10_prefactor": 13.3}, {"step": "CHC* + H* → C2H2*", "times": "3", "rev-vdW-DF2": [0.36, 0.86, 3.9, 5.5, 6.6], "r²SCAN+rVV10": [0.43, 0.92, 3.3, 5.0, 6.2], "optB88-vdW": [0.29, 0.86, 3.9, 5.5, 6.6], "RPBE": [0.38, 0.87, 3.8, 5.4, 6.6], "bonds_at_the_saddle": "C–H 1.50 Å", "log10_prefactor": 13.1}, {"step": "C2H2* → C2H2(g)", "times": "3", "rev-vdW-DF2": [3.42, 3.42, -18.4, -12.2, -7.8], "r²SCAN+rVV10": [3.82, 3.82, -22.6, -15.7, -10.8], "optB88-vdW": [3.21, 3.21, -16.2, -10.4, -6.3], "RPBE": [2.56, 2.56, -9.3, -4.6, -1.4], "log10_prefactor": 17.9}, {"step": "2 H* → H2*, with no saddle by assumption", "times": "5/2", "values": "as above"}, {"step": "H2* → H2(g)", "times": "5/2", "values": "as above"}, {"step": "Ir* → Ir(s)", "values": "as above"}]}, "by_thermodynamics": {"about": "Each reactant's most favourable overall reaction by itself or with the film, whatever its rate, among the calculated solids and this network's gases, by rev-vdW-DF2's free energy at 300 °C.", "Ir(CH2CHCH2)3": {"reaction": "Ir(CH2CHCH2)3(g) → Ir(s) + 21/4 C(s) + 15/4 CH4(g)", "electronic energy, and free energy at 200, 300 and 400 °C with each gas at 1 bar, in eV": {"rev-vdW-DF2": [-5.59, -7.32, -7.64, -7.96], "r²SCAN+rVV10": [-5.74, -7.47, -7.79, -8.11], "optB88-vdW": [-5.63, -7.36, -7.69, -8.0], "RPBE": [-5.03, -6.76, -7.09, -7.4]}, "agreement": "The functionals agree on the sign at 300 °C, where they differ by up to 0.70 eV, or 9% of its mean size."}, "NH3": {"reaction": "NH3(g) → 3/2 H2(g) + 1/2 N2(g)", "electronic energy, and free energy at 200, 300 and 400 °C with each gas at 1 bar, in eV": {"rev-vdW-DF2": [0.84, -0.01, -0.12, -0.24], "r²SCAN+rVV10": [0.99, 0.14, 0.03, -0.09], "optB88-vdW": [0.77, -0.08, -0.19, -0.31], "RPBE": [0.8, -0.05, -0.16, -0.28]}, "agreement": "The functionals disagree on the sign at 300 °C, where they differ by up to 0.22 eV, or 176% of its mean size."}}, "decomposition_in_the_gas": {"method": "Single points in Gaussian bases in our DFT code, on PBE0-D3(BJ) structures, for the single steps that a search with the learned potential OrbMol-v2 found likeliest. Saddles have transition-state theory's rates, and bonds that break without one a ceiling, from rejoining at every collision. The rates are for 10 Pa of the vapour in 100 Pa of N2, and are forward ones alone, so less is lost where the products rejoin. Surfaces, chains and routes of several steps aren't counted, and can be far faster. Against 5 measured rates of silanes' and aluminium alkyls' eliminations at high pressure, the rates were off by a mean factor of 18.1 in ωB97M-V, 19.8 in PBE0-D3(BJ) and 86.0 in r²SCAN-D4. As free-energy barriers, in ωB97M-V, 8 differences between them of over 0.2 eV (0.68 on average) were 29% off, and 100% had the right sign. So ωB97M-V missed our pass mark (tenfold, with differences under 50% off and 85% right in sign). No transition metal's rate was checked, nor the slowing at low pressure. These rates aren't in the simulation.", "Ir(CH2CHCH2)3": {"no_result": "It isn't given here."}, "NH3": {"fastest_at_400_°C": "NH3 → NH2 + H", "log10 of a ceiling on the calculated channels' forward rate per second at 200, 300 and 400 °C": {"ωB97M-V": [-38.2, -29.6, -23.6], "PBE0-D3(BJ)": [-36.8, -28.6, -22.7], "r²SCAN-D4": [-36.3, -28.1, -22.3], "ωB97M(2)": [-38.4, -29.8, -23.8], "CCSD(T)": [-37.9, -29.4, -23.5]}}}}, "simulated_growth": {"about": "Simulated every 25 °C. Growth is the metal's atoms a nm² in the last cycle, and counts from 0.15. It's unlimited, as in chemical vapour deposition, if it's over 30 or if a dose of the precursor by itself still deposits over a quarter as much after 200 to 1,900 s of it, on the shared steps, which lack any traps or routes that this cycle's add. That deposit may then still be changing, by tenfold or more. What one reactant deposits otherwise is named at about that share, and etching is a net loss of the metal. Such rates assume an endless supply of gas. Self-limited growth needn't be saturated, since the cycle may clear the residues that stop a reactant by itself. A window is where growth is self-limited, the metal's share of the deposit is within 9 at.% of the film's, the precursor doesn't go on depositing with its residues, and no foreign solid is named. One is named only if it's favoured at the end of every dose (in unlimited growth, of the precursor's), among the elements and the incomplete set of compounds, nearly all binary, that were calculated. The face also has to hold over one atom a nm² of each of its foreign elements, even if only in whole ligands, so a solid may be favoured within a window too. Of several, the one that gains most for each of its atoms is named, though another may be more stable. All four functionals put every checked deposition from a halide, a carbonyl or RuO4 too far uphill, by about half of its enthalpy's mean size, so a lack of growth, or etching, may be false even where they agree.", "doubt": "In the model all sites are alike, and each fragment and top has the best place that was found, so on this face every site can act as the step's edge, and the terraces have no paths of their own. As the precursor lands, a ligand already lets go of much of its hold on the metal, so its binding includes that, and its first barriers aren't those of the whole molecule. Whether a search finds such a form is partly chance, and can make similar precursors' binding differ by over 2 eV. The precursor's carbon has no sink in the model's main runs, so any that stays shuts the face, and limits the growth by assumption. A lack of deposition by the precursor alone, or a window's upper end, is therefore no sign that it's stable. In the other limit, if its carbon can also become graphite with no barrier, which may be too easy, the precursor alone first goes on depositing at 50 °C in rev-vdW-DF2. Only bare C atoms and chains become graphite, so any other fragments can jam the face, and delay that by over 100 K. Growth counts as self-limited at 250 to 300 °C in rev-vdW-DF2; 350 °C in r²SCAN+rVV10; 100 and 250 to 300 °C in optB88-vdW, though it's unlimited at a lower temperature. Only thresholds tell the two apart, so it may still rise in step with the dose. Whether rev-vdW-DF2 has a window rests on which adsorbates are assumed to crowd each other.", "rev-vdW-DF2": {"outcomes": {"50 to 100 °C": "unlimited growth, with solid C favoured", "125 to 225 °C": "no growth of Ir, with solid C favoured", "250 to 275 °C": "self-limited growth, with solid C favoured", "300 °C": "self-limited growth", "325 to 650 °C": "unlimited growth, with solid C favoured"}, "°C": [100, 150, 200, 250, 300, 350, 400], "Ir in a cycle": [47, 0, 0.019, 0.29, 13, 11, 67], "Ir from the precursor alone, with no sink for its carbon": [45, 0, 0, 0.055, 1.6, 8.5, 66], "Ir from the precursor alone, if its residues can form solids, and its carbon graphite, with no barrier": [45, 0, 0, 0.052, 13, 11, 72], "earlier_cycles_that_did_grow_where_the_last_doesn't,_if_ten_or_more": {"125 °C": 19}, "C left in broken ligands by its first dose": [9.6, 9.9, 16, 16, 13, 11, 11]}, "r²SCAN+rVV10": {"outcomes": {"50 to 325 °C": "unlimited growth, with solid C favoured", "350 °C": "self-limited growth", "375 to 650 °C": "unlimited growth, with solid C favoured"}, "°C": [100, 150, 200, 250, 300, 350, 400], "Ir in a cycle": [13, 340, 3900, 24000, 830, 19, 34], "Ir from the precursor alone, with no sink for its carbon": [13, 340, 3900, 0.0067, 0.67, 4.2, 29], "Ir from the precursor alone, if its residues can form solids, and its carbon graphite, with no barrier": [13, 340, 3900, 0.55, 1100, 22, 53], "still_changing_in_the_last_cycle": "75 °C", "C left in broken ligands by its first dose": [10, 10, 10, 11, 16, 13, 13]}, "optB88-vdW": {"outcomes": {"50 to 75 °C": "unlimited growth, with solid C favoured", "125 to 225 °C": "no growth of Ir, with solid C favoured", "250 to 275 °C": "self-limited growth, with solid C favoured", "300 °C": "self-limited growth", "325 to 650 °C": "unlimited growth, with solid C favoured"}, "°C": [100, 150, 200, 250, 300, 350, 400], "Ir in a cycle": [8.4, 0.0068, 0.019, 0.2, 28, 12, 46], "Ir from the precursor alone, with no sink for its carbon": [0.028, 0, 0, 0.026, 2.8, 12, 46], "Ir from the precursor alone, if its residues can form solids, and its carbon graphite, with no barrier": [0.028, 0, 0, 0.026, 9.3, 11, 44], "still_changing_in_the_last_cycle": "100 to 125 °C", "earlier_cycles_that_did_grow_where_the_last_doesn't,_if_ten_or_more": {"125 °C": 54, "150 °C": 13}, "C left in broken ligands by its first dose": [9.1, 9.0, 15, 16, 13, 11, 11]}, "RPBE": {"outcomes": {"50 to 225 °C": "no growth of Ir, with solid C favoured", "250 to 650 °C": "unlimited growth, with solid C favoured"}, "°C": [100, 150, 200, 250, 300, 350, 400], "Ir in a cycle": [0, 0, 0.023, 0.6, 4.2, 7.8, 11], "Ir from the precursor alone, with no sink for its carbon": [0, 0, 0, 0.21, 1.9, 6.4, 9.0], "Ir from the precursor alone, if its residues can form solids, and its carbon graphite, with no barrier": [0, 0, 0, 0.25, 4.7, 13, 70], "earlier_cycles_that_did_grow_where_the_last_doesn't,_if_ten_or_more": {"50 °C": 10, "75 °C": 17}, "C left in broken ligands by its first dose": [8.2, 9.7, 9.9, 9.7, 9.6, 10, 11], "at_225_°C_where_the_cycles_give_no_growth": {"left_on_each_nm2": {"N*": 3.8, "CHCHC*": 2.9, "C2*": 0.16, "CHCC*": 0.14}, "most_limiting_step": "CHCHC* → CHC* + CH*, in the dose and purge of NH3. Its barrier on the bare face is 1.45 eV. Made ten times faster both ways, it raises the growth a few cycles later from 0.15 to 1.2, the most of 28 tried that pile up no residue. Over the last 20 of 200 more cycles the mean growth is 1.2 with that haste, and 0.15 without."}}, "rev-vdW-DF2, if every adsorbate crowds every other": {"50 to 650 °C": "unlimited growth, with solid C favoured"}}, "one_simulated_cycle": {"about": "Cycle 3 of rev-vdW-DF2's simulation at 300 °C, on each nm². Only the largest amounts are given.", "doses": [{"dose": "Ir(CH2CHCH2)3", "gases_given_off_less_taken_up": {"CH2CCH2(g)": 20, "H2(g)": 13, "Ir(CH2CHCH2)3(g)": -13, "CH3CHCH2(g)": 12, "C2H2(g)": 2.9, "HCN(g)": 1.9, "N2(g)": 0.19}, "left_after_its_purge": {"C2*": 3.0, "CHCHC*": 2.2, "N*": 1.7, "H*": 0.3, "CHC*": 0.23, "CHCC*": 0.094}}, {"dose": "NH3", "gases_given_off_less_taken_up": {"H2(g)": 13000, "NH3(g)": -8900, "N2(g)": 4500, "HCN(g)": 8.8, "C2H2(g)": 0.73, "C2H4(g)": 0.2, "CH2CCH2(g)": 0.0053}, "left_after_its_purge": {"N*": 2.2, "CN*": 1.8, "C2*": 0.4, "C*": 0.12}}]}, "simulated_window_up_to_400_°C": {"rev-vdW-DF2": "300 °C", "r²SCAN+rVV10": "350 °C", "optB88-vdW": "300 °C", "RPBE": "none", "agreement": "The functionals disagree on whether there is one.", "rev-vdW-DF2, if every adsorbate crowds every other": "none", "what the precursor's own deposition leaves of each window if its carbon can also become graphite with no barrier": {"rev-vdW-DF2": "none", "r²SCAN+rVV10": "none", "optB88-vdW": "none"}, "caveat": "Within rev-vdW-DF2's window, a long dose of the precursor by itself favours solid C. It might go on decomposing on that solid, which the model can't show, so a real window may end far lower.", "solids_within_a_cycle": "At 300 °C rev-vdW-DF2 favours solid C after Ir(CH2CHCH2)3, by 1.25 eV an atom. The model keeps such atoms on top, for another dose to remove, so a real film may be less pure, or that solid.", "self-limited growth, without the window's other conditions": {"rev-vdW-DF2": "250 to 300 °C", "r²SCAN+rVV10": "350 °C", "optB88-vdW": "100 and 250 to 300 °C", "RPBE": "none"}}}